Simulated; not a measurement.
{"material": "I4₁/amd Mo₂N(100) on Fddd TiGe₂(010)", "family": "joints between two conductors", "design": {"substrate": "TiGe2", "film": "Mo2N", "fit": 1}, "method": "One abrupt interface between two stoichiometric slabs in vacuum, at 0 K, with the film strained to the substrate. Indices are on the axes of each space group's standard setting. Each crystal was relaxed beforehand in r²SCAN+rVV10 in VASP. The learned potential PET-MAD ranked its faces and endings, and with D3 chose the arrangement, and but for magnetic metals and some other magnets set the film's thinning and inner displacements and each slab's far face, which DFT holds as they are. r²SCAN+rVV10 in our DFT code (PAW, 480 eV, dipole correction) relaxed up to 6 Å on each side of the interface, and the same atoms of each slab alone, for up to three pairs of endings. The values are those of the pair with the highest work of separation less the cost of its two cuts, which is the potential's less what the bare slabs gain in DFT.", "check_against_measurements": {"summary": "The works were compared with published values for 30 pairs. The 6 pairs of solid elements, whose values rest on estimated surface energies, were 0.27 J/m² off (root mean square), but the 24 of a metal on a carbide, nitride or boride, mostly measured as liquid drops and then raised by 28% (the median by which the solid metals' calculated surface energies exceed their liquids' measured surface tensions), were 1.3 J/m² too high on average, and their differences hardly beat predicting none (1.15 against 1.26 J/m²). The work functions of 41 faces, nearly all of elements, were 0.31 eV off, and 0.11 eV too low on average. Works between other compounds, and the distance, are unchecked. About a fifth of the library was added after this comparison: most of its magnets, ordered alloys and semimetals, every crystal of over 24 atoms, and those with Pr, Nd or a noble gas.", "properties": {"work of separation": {"bar": "missed, with an error in a change of 1.18 J/m², against a bar of 0.45 and 1.44 for predicting no change", "least_change_taken_as_resolved": "1.45 J/m²"}, "contact potential": {"bar": "missed, with an error in a change of 0.41 eV, against a bar of 0.30 and 0.82 for predicting no change", "least_change_taken_as_resolved": "0.45 eV"}}}, "warnings": ["Nothing tests how far the two crystals would react in time, or whether this interface could be grown. Other faces, endings or oxygen contents can give very different values."], "caution": "Some of these results are doubtful; see the notes after them.", "substrate": {"formula": "TiGe2", "space_group": "Fddd", "lattice_lengths_A": [5.016, 8.589, 8.74], "face": "(010)", "cells_in_the_ending": 1, "outer_planes_before_relaxing": "Ge, Ti at 0.7 Å, Ge at 1.4 Å, Ge at 2.1 Å", "on_the_relaxed_bare_face": "each element's outermost atom lies at a depth of 0.0 Å for Ge and 0.7 Å for Ti", "bare_work_function_eV": 4.67}, "film": {"formula": "Mo2N", "space_group": "I4_1/amd", "lattice_lengths_A": [4.255, 4.255, 7.913], "face": "(100)", "cells_in_the_ending": 1, "outer_planes_before_relaxing": "Mo₄N₂, Mo₄N₂ at 2.1 Å", "on_the_relaxed_bare_face": "each element's outermost atom lies at a depth of 0.0 Å for N and 0.2 Å for Mo", "note": "The lattice lengths are the unstrained crystal's, and the bare levels the strained film's.", "bare_work_function_eV": 4.12}, "fit": "2 cells of Mo₂N(100) on 3 of TiGe₂(010), with [011] along [30-1], in 65.8 Å² and 126 atoms; the film is strained by +2.2% and −4.5% in the plane and +1.4% along its normal", "values": {"work_of_separation_J_per_m2": 2.7, "shortest_distance_across_A": 1.9, "contact_potential_eV": -0.55}, "standard_errors": {}, "definitions": {"work_of_separation_J_per_m2": "The energy to part the interface into two relaxed slabs, with the film still strained.", "shortest_distance_across_A": "The shortest distance between an atom of the substrate and one of the film.", "contact_potential_eV": "The film's work function less the substrate's, on the bare faces that join."}, "search": ["the learned potential PET-MAD, with D3's dispersion, relaxed 32 placings, and has a work of separation of 2.81 J/m² for this one", "TiGe₂ ends, before relaxing and in one cell of its face, in Ge, Ti at 0.7 Å, Ge at 1.4 Å, Ge at 2.1 Å", "Mo₂N ends, before relaxing and in one cell of its face, in Mo₄N₂, Mo₄N₂ at 2.1 Å"], "other_endings": [], "bonding": "shortest distance across 1.90 Å (N–Ti, the film's atom first); contacts within 1.17 times their covalent radii and 0.7 Å of both atoms' shortest: N–Ti 3.0 per nm² at 1.90–2.09 Å, Mo–Ge 16.7 per nm² at 2.52–2.87 Å, Mo–Ti 6.1 per nm² at 2.71–3.31 Å", "structure": {"cell_A": [[7.523, 4.37, 0.0], [-7.523, 4.37, 0.0], [0.0, 0.0, 38.4]], "symbols": "Ge Ti Ge Ge Ti Ge Ge Ti Ge Ge Ti Ge Ge Ti Ge Ge Ti Ge Ge Ti Ge Ge Ti Ge Ge Ti Ge Ge Ti Ge Ge Ti Ge Ge Ti Ge Ge Ti Ge Ge Ti Ge Ge Ti Ge Ge Ti Ge Ge Ti Ge Ge Ti Ge Mo Mo Mo Mo N N Mo Mo Mo Mo N N Mo Mo Mo Mo N N Mo Mo Mo Mo N N Mo Mo Mo Mo N N Mo Mo Mo Mo N N Mo Mo Mo Mo N N Mo Mo Mo Mo N N Mo Mo Mo Mo N N Mo Mo Mo Mo N N Mo Mo Mo Mo N N Mo Mo Mo Mo N N", "substrate_atoms": 54, "positions_from_the_learned_potential_A": [[1.27, 6.56, 6.86], [-2.5, 4.37, 7.58], [-1.24, 6.55, 8.07], [0.0, 4.36, 8.69], [1.25, 6.55, 9.63], [-2.51, 4.37, 10.31], [-1.26, 6.56, 10.95], [-0.0, 4.37, 11.67], [1.25, 6.55, 12.4], [-2.51, 4.37, 13.13], [-1.25, 6.55, 13.84], [0.01, 4.38, 14.54], [1.26, 6.53, 15.28], [-2.52, 4.38, 15.88], [-3.71, 2.18, 16.59], [-0.28, 4.45, 17.64], [1.21, 6.47, 18.13], [-3.97, 2.41, 19.06], [-3.75, 6.56, 6.86], [-7.52, 4.37, 7.58], [1.26, 2.18, 8.07], [-5.01, 4.36, 8.69], [-3.76, 6.55, 9.63], [-7.52, 4.37, 10.31], [1.25, 2.19, 10.95], [-5.02, 4.37, 11.67], [-3.76, 6.55, 12.4], [0.0, 0.0, 13.13], [1.24, 2.2, 13.87], [-5.04, 4.36, 14.55], [3.73, 2.19, 15.22], [-7.5, 4.38, 16.06], [-1.2, 6.55, 16.58], [-5.03, 4.36, 17.3], [-3.39, 6.22, 18.04], [7.37, 4.35, 18.8], [-1.24, 2.19, 6.86], [2.51, 4.37, 7.58], [-3.75, 2.18, 8.07], [5.02, 4.36, 8.69], [-1.25, 2.18, 9.63], [2.51, 4.37, 10.31], [3.76, 6.56, 10.95], [5.02, 4.37, 11.67], [-1.25, 2.18, 12.4], [2.51, 4.37, 13.13], [-3.76, 2.18, 13.81], [5.03, 4.37, 14.55], [-1.2, 2.2, 15.25], [2.5, 4.35, 15.94], [1.16, 2.25, 16.89], [5.08, 4.38, 17.35], [-1.41, 2.29, 18.3], [2.76, 4.02, 18.47], [-0.28, 0.31, 31.24], [4.38, 4.05, 31.25], [-1.15, 3.17, 31.1], [1.49, 3.38, 31.11], [-5.87, 3.67, 31.54], [2.45, 5.06, 31.54], [-0.18, 4.85, 29.1], [0.52, 1.69, 29.1], [-1.19, 7.49, 29.27], [1.52, 7.8, 29.27], [1.55, 3.51, 29.1], [-4.98, 5.22, 29.09], [-0.23, 0.4, 26.98], [4.33, 3.97, 26.98], [-1.17, 3.13, 26.98], [1.52, 3.42, 26.98], [-5.95, 3.55, 27.08], [2.52, 5.19, 27.08], [-0.23, 4.77, 24.87], [0.57, 1.77, 24.89], [-1.18, 7.49, 24.91], [1.52, 7.78, 24.88], [1.56, 3.55, 24.88], [-4.99, 5.18, 24.84], [-0.19, 0.46, 22.74], [4.31, 3.93, 22.76], [-1.22, 3.14, 22.56], [1.5, 3.43, 22.7], [-5.95, 3.5, 22.76], [2.52, 5.22, 22.82], [-0.35, 4.76, 20.43], [0.53, 1.7, 20.62], [-1.25, 7.27, 20.71], [1.57, 7.81, 20.62], [1.43, 3.48, 20.65], [-4.98, 5.19, 20.53], [-4.04, 2.5, 31.24], [0.61, 6.23, 31.25], [-4.91, 5.35, 31.1], [-2.28, 5.56, 31.11], [-2.11, 1.48, 31.54], [-1.32, 7.25, 31.54], [3.58, 2.67, 29.1], [-3.24, 3.88, 29.1], [2.58, 5.3, 29.27], [5.28, 5.62, 29.27], [-2.21, 5.69, 29.1], [-1.22, 3.04, 29.09], [-3.99, 2.58, 26.98], [0.57, 6.16, 26.98], [-4.93, 5.32, 26.98], [-2.24, 5.6, 26.98], [-2.19, 1.36, 27.08], [-1.24, 7.38, 27.08], [3.52, 2.59, 24.87], [-3.2, 3.94, 24.9], [2.6, 5.31, 24.9], [5.29, 5.61, 24.88], [-2.2, 5.73, 24.81], [-1.23, 3.0, 24.76], [-3.96, 2.63, 22.76], [0.53, 6.1, 22.68], [-4.92, 5.29, 22.64], [-2.23, 5.63, 22.71], [-2.18, 1.34, 22.67], [-1.21, 7.42, 22.76], [3.54, 2.59, 20.62], [-3.06, 4.17, 20.6], [2.47, 5.2, 20.73], [5.23, 5.38, 20.55], [-2.29, 5.88, 19.66], [-1.27, 2.88, 20.36]], "relaxed_positions_A": [[1.27, 6.56, 6.86], [-2.5, 4.37, 7.58], [-1.24, 6.55, 8.07], [0.0, 4.36, 8.69], [1.25, 6.55, 9.63], [-2.51, 4.37, 10.31], [-1.26, 6.56, 10.95], [-0.0, 4.37, 11.67], [1.25, 6.55, 12.4], [-2.51, 4.37, 13.13], [-1.26, 6.55, 13.86], [-0.0, 4.39, 14.61], [1.27, 6.54, 15.28], [-2.54, 4.38, 15.92], [-3.72, 2.18, 16.73], [-0.22, 4.41, 17.7], [1.29, 6.43, 18.19], [-3.88, 2.44, 19.27], [-3.75, 6.56, 6.86], [-7.52, 4.37, 7.58], [1.26, 2.18, 8.07], [-5.01, 4.36, 8.69], [-3.76, 6.55, 9.63], [-7.52, 4.37, 10.31], [1.25, 2.19, 10.95], [-5.02, 4.37, 11.67], [-3.76, 6.55, 12.4], [0.0, 0.0, 13.13], [1.25, 2.2, 13.91], [-5.04, 4.37, 14.59], [3.74, 2.19, 15.19], [-7.52, 4.35, 16.06], [-1.2, 6.51, 16.65], [-5.08, 4.35, 17.34], [-3.58, 6.36, 17.92], [7.34, 4.25, 18.91], [-1.24, 2.19, 6.86], [2.51, 4.37, 7.58], [-3.75, 2.18, 8.07], [5.02, 4.36, 8.69], [-1.25, 2.18, 9.63], [2.51, 4.37, 10.31], [3.76, 6.56, 10.95], [5.02, 4.37, 11.67], [-1.25, 2.18, 12.4], [2.51, 4.37, 13.13], [-3.76, 2.19, 13.87], [5.04, 4.37, 14.59], [-1.22, 2.2, 15.25], [2.48, 4.34, 15.97], [1.15, 2.23, 16.89], [5.09, 4.38, 17.37], [-1.37, 2.29, 18.49], [2.72, 4.13, 18.54], [-0.24, 0.18, 31.36], [4.41, 3.92, 31.36], [-1.11, 3.04, 31.22], [1.52, 3.25, 31.22], [-5.84, 3.54, 31.65], [2.48, 4.93, 31.65], [-0.14, 4.72, 29.22], [0.56, 1.56, 29.22], [-1.15, 7.35, 29.39], [1.56, 7.67, 29.39], [1.59, 3.38, 29.22], [-4.94, 5.09, 29.21], [-0.19, 0.26, 27.1], [4.37, 3.84, 27.1], [-1.14, 3.0, 27.1], [1.56, 3.29, 27.1], [-5.91, 3.41, 27.19], [2.56, 5.06, 27.2], [-0.19, 4.61, 24.97], [0.58, 1.64, 24.99], [-1.11, 7.36, 25.01], [1.56, 7.67, 24.97], [1.63, 3.39, 25.0], [-5.02, 5.09, 24.96], [-0.17, 0.32, 22.76], [4.36, 3.82, 22.86], [-1.17, 3.04, 22.66], [1.46, 3.36, 22.85], [-5.88, 3.39, 22.85], [2.59, 5.08, 22.91], [-0.09, 4.59, 20.57], [0.6, 1.6, 20.69], [-1.19, 7.03, 20.74], [1.57, 7.74, 20.74], [1.56, 3.34, 20.8], [-4.96, 5.12, 20.65], [-4.0, 2.37, 31.36], [0.65, 6.1, 31.36], [-4.87, 5.22, 31.22], [-2.24, 5.43, 31.22], [-2.07, 1.35, 31.65], [-1.28, 7.11, 31.65], [3.62, 2.54, 29.22], [-3.21, 3.75, 29.22], [2.61, 5.17, 29.39], [5.32, 5.48, 29.39], [-2.17, 5.56, 29.22], [-1.18, 2.91, 29.21], [-3.95, 2.45, 27.1], [0.61, 6.02, 27.1], [-4.9, 5.18, 27.1], [-2.21, 5.47, 27.1], [-2.15, 1.23, 27.19], [-1.2, 7.24, 27.2], [3.59, 2.45, 25.0], [-3.16, 3.83, 25.0], [2.66, 5.16, 24.98], [5.3, 5.49, 24.96], [-2.12, 5.6, 24.97], [-1.25, 2.89, 24.91], [-3.92, 2.52, 22.85], [0.57, 6.0, 22.78], [-4.84, 5.17, 22.77], [-2.22, 5.49, 22.86], [-2.12, 1.24, 22.73], [-1.16, 7.25, 22.8], [3.5, 2.58, 20.68], [-2.95, 4.42, 20.68], [2.56, 5.15, 20.84], [5.31, 5.24, 20.63], [-2.55, 6.1, 19.49], [-1.21, 2.82, 20.51]], "largest_force_eV_per_A": 0.073}, "notes_on_the_results": {"warnings": ["The joined cell has rearranged, moving an atom of Ge in TiGe₂ by 2.4 Å and an atom of N in Mo₂N by 1.3 Å, and another search could end elsewhere."]}, "run_times": ["structure search with the learned potential PET-MAD and D3 (126 atoms): 237 s on 16 vCPUs (AMD EPYC).", "r²SCAN+rVV10 relaxation of a slab in our DFT code, 3 runs (54 to 126 atoms): 110 to 713 s each on 16 vCPUs (Intel Xeon).", "r²SCAN+rVV10 single point of a slab in our DFT code, 3 runs (54 to 126 atoms): 48 to 259 s each on 16 vCPUs (Intel Xeon)."]}